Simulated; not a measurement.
{"formula": "Rb2Pu2TiSe6", "space_group": "C2/m", "property": "relaxed structure and formation energy", "method": {"name": "r²SCAN+rVV10", "program": "dft", "known_error": "On compounds of Pa to Cm in our tests, with or without rVV10, it missed over 50 measured formation enthalpies by 0.07 to 0.08 eV per atom and 147 volumes by 2.2% on average."}, "notes": ["A learned potential took the relaxation's first steps, and DFT finished it. No distortion of lower symmetry was looked for, except any that an order of spins or orbitals brings, so the crystal may be unstable against one.", "The values with spin–orbit coupling rest on a further run, with no atom moved and the spins started along c. All the others leave it out. With Pa to Cm we haven't tested the coupling's effect on the formation energy against measurement, and it can differ much between functionals and between programs.", "The hull is built from a list of measured and predicted phases of these elements, in the same method. Most of those were relaxed by a learned potential and then loosely by DFT, which in a few left the potential's cell as it was.", "In our tests the cohesive energies of 22 transition metals missed by 0.4 eV per atom on average, and a compound carries its elements' errors in proportion.", "In our tests the cohesive energies of Th to Cm missed by up to 1 eV per atom.", "The density takes Pu's mass number as 244.", "A label such as Se1 counts that element's sites, in the structure's order.", "The formation energy is relative to bcc Rb, distorted δ-Pu (not its usual form, antiferromagnetic in r²SCAN+rVV10, unlike the real metal), ω-Ti (lower in r²SCAN+rVV10 than its usual form) and trigonal Se.", "Our list of phases has no other structure of this formula, so none was compared.", "A partly filled 5f shell has several states in r²SCAN, and a calculation can end in one that is up to 0.1 eV per atom above the lowest, with another gap and another ranking of the magnetic orders.", "The moments on plutonium are the spins alone, without the orbital moment, which opposes the spin and is usually as large or larger. The real moments on plutonium, and their order, may be quite different, or they may vanish. With five 5f electrons plutonium's real moment is about 1 μB at most, and with six it is zero, so a larger spin here doesn't mean a larger real moment.", "Plutonium has no stable isotope, so this crystal is radioactive.", "r²SCAN+rVV10 can choose the wrong magnetic order, or give one to a crystal that really has none."], "caution": "Some of these results are doubtful; see the notes after them.", "structure": {"cell": {"a": 7.137, "b": 12.117, "c": 8.355, "beta": 107.29}, "sites": [["Rb", "4g", 0, 0.1742, 0], ["Pu", "4h", 0, 0.3328, 0.5], ["Ti", "2c", 0, 0, 0.5], ["Se", "4i", 0.2346, 0, 0.3123], ["Se", "8j", 0.22, 0.1508, 0.6905]], "relaxed_in": "r²SCAN+rVV10", "before_relaxation": {"source": "a calculated one from the Alexandria database", "space_group": "C2/m", "cell": {"a": 7.065, "b": 12.106, "c": 8.525, "beta": 106.59}, "sites": [["Rb", "4g", 0, 0.1714, 0], ["Pu", "4h", 0, 0.333, 0.5], ["Ti", "2c", 0, 0, 0.5], ["Se", "4i", 0.2434, 0, 0.3144], ["Se", "8j", 0.2205, 0.1541, 0.6871]]}}, "values": {"formation_energy_eV_per_atom": -1.632, "energy_above_hull_meV_per_atom": 48, "cohesive_energy_eV_per_atom": 4.38, "band_gap_eV": 0.06, "gap_is_direct": false, "least_direct_gap_eV": 0.31, "density_g_per_cm3": 5.68, "volume_Å3_per_atom": 31.36, "magnetic_order": "ferromagnetic", "kind_of_order_is_decided_in_this_method": false, "net_moment_μB_per_formula_unit": 10.0, "formation_energy_with_spin_orbit_eV_per_atom": -1.62, "band_gap_with_spin_orbit_eV": 0.0, "dimensions_of_bonding": 3, "is_polar": false, "nearest_neighbours_Å": {"Ti–Se": 2.61, "Pu–Se": 2.89, "Rb–Se": 3.39}, "neighbours": {"Rb": "6 Se (2 at 3.39, 2 at 3.41 and 2 at 3.48 Å)", "Pu": "6 Se (2 at 2.89, 2 at 2.90 and 2 at 2.91 Å) [PuSe₆ octahedron, angles 79 to 96°]", "Ti": "6 Se (2 at 2.61 and 4 at 2.62 Å) [TiSe₆ octahedron]", "Se1": "1 Ti at 2.61 Å, 2 Pu at 2.90 Å and 2 Rb at 3.39 Å", "Se2": "1 Ti at 2.62 Å, 2 Pu at 2.89 and 2.91 Å and 2 Rb at 3.41 and 3.48 Å"}, "lowest_mixture_of_other_formulas": [{"formula": "RbPuSe2", "space_group": "R-3m", "share_of_atoms": 0.727, "formation_energy_eV_per_atom": -1.82, "structure_is_by_analogy": true}, {"formula": "TiSe2", "space_group": "P-3m1", "share_of_atoms": 0.273, "formation_energy_eV_per_atom": -1.304, "structure_is_from": "the Materials Project"}], "energy_above_that_mixture_meV_per_atom": 48}, "notes_on_the_results": {"notes": ["Through its 6 Se, Pu shares edges with 3 Pu and 3 Ti. Through its 6 Se, Ti shares edges with 6 Pu. That count leaves out Rb.", "The magnetic order is undecided, since an order that lay near or below parallel spins in rougher runs has no final run on this structure.", "The gap depends on the magnetic order: on the k-points of the final runs in r²SCAN+rVV10, an order with opposed spins at +5.9 meV per Pu has a gap of about 0.5 eV, where the given order has none.", "A distortion to a lower symmetry strains the crystal by up to 0.4%, which is averaged out in the structure that is given.", "The band gap is indirect, from Γ to the zone-boundary point k = (0, 1, 0). Both edges of the gap belong to the majority spin. The least direct gap within one spin lies at Γ. r²SCAN puts the filled 5f levels of plutonium too high and the empty ones too low, so the real gap may be much wider than r²SCAN's. Here k is in the reciprocal axes of the conventional cell.", "With spin–orbit coupling it has no gap, as the valence and conduction bands, of both spins together, touch."]}, "run_times": {"relaxation_and_ground_state": ["The learned potential PET-OMat, first guess at the structure, which DFT may not use (11 atoms): 10 s on 4 vCPUs (AMD EPYC).", "r²SCAN+rVV10 single point (11 atoms, 30 k-points, spin-polarised): 9.0 min on 4 vCPUs (Intel Xeon).", "r²SCAN+rVV10 single point, 23 runs (spin-polarised): from 34 s (11 atoms, 100 k-points, light settings) to 27 min (22 atoms, 144 k-points) on 16 vCPUs (Intel Xeon), summing to 92 min.", "r²SCAN+rVV10 relaxation, 2 runs (spin-polarised): 7.8 min (11 atoms, 108 k-points, 6 steps) and 11 min (22 atoms, 32 k-points, 5 steps) on 16 vCPUs (Intel Xeon).", "r²SCAN+rVV10 single point with band energies, 3 runs (11 atoms, spin-polarised): from 4.5 min (100 k-points, bands at 14 k-points) to 13 min (280 k-points, bands at 365 k-points) on 16 vCPUs (Intel Xeon), summing to 26 min.", "r²SCAN+rVV10+SOC single point with band energies, with its SCF unconverged, 2 runs (11 atoms, 100 k-points, bands at 14 k-points): 37 to 65 min each on 16 vCPUs (Intel Xeon).", "r²SCAN+rVV10+SOC single point with band energies (11 atoms, 100 k-points, bands at 14 k-points): 41 min on 32 vCPUs (Intel Xeon).", "Together these used 86 vCPU-hours."]}}